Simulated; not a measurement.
{"material": "PbSnO₃/LaInO₃ on PbSnO₃(001)", "family": "junctions of perovskite oxides", "design": {"substrate": "PbSnO3", "face": "001", "first": "PbSnO3", "second": "LaInO3"}, "junction": "PbSnO₃/LaInO₃ on PbSnO₃(001)", "structure": "perovskite", "substrate": "PbSnO₃", "face": "(001)", "method": {"program": "dft", "version": "0.2.0 for most permittivities and relaxations of superlattices", "settings": "PAW at 520 eV. Each layer is relaxed in r²SCAN as a strained bulk crystal. Its band edges are those of a dielectric-dependent hybrid, which is PBE0 with its share of exact exchange set once to the inverse of the layer's electronic permittivity in r²SCAN. r²SCAN adds the shifts from a finer k-mesh and from spin–orbit coupling. The potentials at the atoms of an r²SCAN superlattice line up the two layers, whose middles are held while the interfaces relax, and the barriers are the mean of its two interfaces'."}, "check_against_measurements": {"summary": "The barrier for holes was compared with five measured junctions (Schafranek et al., 2011; Treske et al., 2015; Baniecki et al., 2017; Kim et al., 2019; Hoffmann et al., 2026), which are too few for a verdict. Two of the five are photoemission values that their authors think 0.3 and 0.4 eV too small, and two more junctions were left out since laboratories disagree. Its mean error was 0.58 eV in a value, more than the measured values' mean size of 0.34 eV, and 0.43 eV in a change between two junctions, which beats predicting no change (0.73 eV) only through one of the five. Two barriers calculated as 1.1 eV were measured as 0.16 and 0.30 eV, and one calculated as −0.54 eV as 0.15 eV. HSE06, which hadn't been chosen beforehand, did better on the same five, with 0.37 eV in a value and 0.16 eV in a change. The barrier for electrons did worse than predicting no change, with a mean error of 1.2 eV on six junctions, whose values were derived from valence offsets and gaps, or from tunnelling fits that their authors call underestimates (Kim et al., 2017 and 2019; Cho et al., 2021). Alloys and the gaps are unchecked.", "properties": {"barrier for holes": {"bar": "missed, with too few cases, an error in a change of 0.43 eV, against a bar of 0.35 and 0.73 for predicting no change, and an error in a value of 0.58 eV, against a bar of 0.17", "least_change_taken_as_resolved": "0.75 eV"}}, "failed": {"barrier for electrons": "an error in a change of 0.83 eV, against a bar of 0.13 and 0.27 for predicting no change"}}, "warnings": "An alloy is one small ordered cell, the interfaces are undoped, and the atoms don't vibrate. Whether a layer could be grown, or would relax its strain, separate or take another structure, is untested. Each bulk layer keeps a centre of inversion, so a ferroelectric is calculated unpolarised. The superlattice's free planes can polarise. In five junctions with a titanate, barring their moves in the plane changed the r²SCAN line-up by up to 0.05 eV. Relaxed in the DFT code's r²SCAN, eleven alloys' lattice constants lay from 0.1% below to 0.8% above the interpolated ones, so an alloy's strains can be out by that much. Two B cations in equal amounts are in rock-salt order, whose gap may be far from a random alloy's. The layers share an AO plane at one interface and a BO₂ plane at the other, and the barriers are the mean of the two. Those planes leave no charge even where the cations' valences differ, so any electron gas is left out.", "definitions": "The barrier for electrons is the second layer's conduction edge less the first's, and that for holes is the first's valence edge less the second's. Of the four methods, the last is the result, and the only one that the check against measurements speaks of. The substrate only sets the lattice in the plane. Strain is positive under tension, against a lattice that in an alloy is interpolated linearly between calculated ones.", "barriers_from_the_first_layer_into_the_second_eV": {"r²SCAN": {"electrons": 1.168, "holes": 0.184}, "HSE06": {"electrons": 1.205, "holes": 0.289}, "dielectric-dependent hybrid": {"electrons": 1.329, "holes": 0.512}, "that hybrid with spin–orbit coupling": {"electrons": 1.365, "holes": 0.495}}, "calculated_alignment": "straddling (type I)", "layers": [{"material": "PbSnO₃", "is_an_ordered_model_of_an_alloy": false, "strains_along_the_cell_vectors_in_the_plane_percent": [0.0, 0.0], "principal_strains_in_the_plane_percent": [0.0, 0.0], "strain_along_the_growth_percent": -0.24, "mean_bonds_A": {"Sn–O": 2.066}, "mean_B_O_B_angles_degrees": {"in the plane": 160.4, "across the plane": 159.3}, "electronic_permittivity_r2scan": 5.58, "share_of_exact_exchange": 0.179, "orbitals_of_the_edges_r2scan": {"valence": {"O 2p": 0.794, "Pb 6s": 0.194, "Pb 6p": 0.005}, "conduction": {"O 2s": 0.125, "O 2p": 0.263, "Sn 5s": 0.56, "Pb 6s": 0.045, "Pb 6p": 0.006}}, "gap_eV": {"r²SCAN": 2.191, "HSE06": 2.878, "dielectric-dependent hybrid": 3.022, "that hybrid with spin–orbit coupling": 3.003}, "structure_before_relaxing_A": {"symbols": ["O", "O", "O", "O", "O", "O", "O", "O", "O", "O", "O", "O", "Sn", "Sn", "Sn", "Sn", "Pb", "Pb", "Pb", "Pb"], "cell": [[5.759, 0.0, 0.0], [0.0, 5.759, 0.0], [0.0, 0.0, 8.144]], "positions": [[1.295775, 1.583725, -0.203611], [4.175275, 1.295775, 0.203611], [1.583725, 4.463225, -0.203611], [4.463225, 4.175275, 0.203611], [0.287934, 0.0, 2.036], [2.591566, 2.8795, 2.036], [1.295775, 1.583725, 4.275611], [4.175275, 1.295775, 3.868389], [1.583725, 4.463225, 4.275611], [4.463225, 4.175275, 3.868389], [-0.287934, 0.0, 6.108], [3.167434, 2.8795, 6.108], [0.0, 0.0, 0.0], [2.8795, 2.8795, 0.0], [0.0, 0.0, 4.072], [2.8795, 2.8795, 4.072], [2.8795, 0.0, 2.036], [0.0, 2.8795, 2.036], [2.8795, 0.0, 6.108], [0.0, 2.8795, 6.108]]}, "structure_after_relaxing_A": {"symbols": ["O", "O", "O", "O", "O", "O", "O", "O", "O", "O", "O", "O", "Sn", "Sn", "Sn", "Sn", "Pb", "Pb", "Pb", "Pb"], "cell": [[5.759, 0.0, 0.0], [0.0, 5.759, 0.0], [0.0, 0.0, 8.124748]], "positions": [[1.300225, 1.57681, 7.831419], [4.179725, 1.30269, 0.293329], [1.579275, 4.45631, 7.831419], [4.458775, 4.18219, 0.293329], [0.369822, 0.029134, 2.031187], [2.509678, 2.908634, 2.031187], [1.300225, 1.57681, 4.355703], [4.179725, 1.30269, 3.769045], [1.579275, 4.45631, 4.355703], [4.458775, 4.18219, 3.769045], [5.389178, -0.029134, 6.093561], [3.249322, 2.850366, 6.093561], [0.0, -0.0, 0.0], [2.8795, 2.8795, 0.0], [0.0, -0.0, 4.062374], [2.8795, 2.8795, 4.062374], [2.92934, -0.06949, 2.031187], [-0.04984, 2.81001, 2.031187], [2.82966, 0.06949, 6.093561], [0.04984, 2.94899, 6.093561]]}}, {"material": "LaInO₃", "is_an_ordered_model_of_an_alloy": false, "strains_along_the_cell_vectors_in_the_plane_percent": [-1.37, -1.37], "principal_strains_in_the_plane_percent": [-1.37, -1.37], "strain_along_the_growth_percent": 1.5, "mean_bonds_A": {"In–O": 2.159}, "mean_B_O_B_angles_degrees": {"in the plane": 144.4, "across the plane": 144.3}, "electronic_permittivity_r2scan": 4.46, "share_of_exact_exchange": 0.224, "orbitals_of_the_edges_r2scan": {"valence": {"O 2p": 0.932, "In 4d": 0.057, "La 4f": 0.008}, "conduction": {"O 2s": 0.25, "O 2p": 0.156, "In 5s": 0.336, "La 5s": 0.022, "La 6s": 0.223, "La 4f": 0.01}}, "gap_eV": {"r²SCAN": 3.543, "HSE06": 4.372, "dielectric-dependent hybrid": 4.862, "that hybrid with spin–orbit coupling": 4.862}, "structure_before_relaxing_A": {"symbols": ["O", "O", "O", "O", "O", "O", "O", "O", "O", "O", "O", "O", "In", "In", "In", "In", "La", "La", "La", "La"], "cell": [[5.759, 0.0, 0.0], [0.0, 5.759, 0.0], [0.0, 0.0, 8.32563]], "positions": [[1.295775, 1.583725, -0.208156], [4.175275, 1.295775, 0.208156], [1.583725, 4.463225, -0.208156], [4.463225, 4.175275, 0.208156], [0.287929, 0.0, 2.081408], [2.591571, 2.8795, 2.081408], [1.295775, 1.583725, 4.370971], [4.175275, 1.295775, 3.954659], [1.583725, 4.463225, 4.370971], [4.463225, 4.175275, 3.954659], [-0.287929, 0.0, 6.244223], [3.167429, 2.8795, 6.244223], [0.0, 0.0, 0.0], [2.8795, 2.8795, 0.0], [0.0, 0.0, 4.162815], [2.8795, 2.8795, 4.162815], [2.8795, 0.0, 2.081408], [0.0, 2.8795, 2.081408], [2.8795, 0.0, 6.244223], [0.0, 2.8795, 6.244223]]}, "structure_after_relaxing_A": {"symbols": ["O", "O", "O", "O", "O", "O", "O", "O", "O", "O", "O", "O", "In", "In", "In", "In", "La", "La", "La", "La"], "cell": [[5.759, 0.0, 0.0], [0.0, 5.759, 0.0], [0.0, 0.0, 8.380672]], "positions": [[1.148714, 1.727834, 7.872113], [4.028214, 1.151666, 0.508559], [1.730786, 4.607334, 7.872113], [4.610286, 4.031166, 0.508559], [0.63451, 0.229325, 2.095168], [2.24499, 3.108825, 2.095168], [1.148714, 1.727834, 4.698895], [4.028214, 1.151666, 3.681777], [1.730786, 4.607334, 4.698895], [4.610286, 4.031166, 3.681777], [5.12449, -0.229325, 6.285504], [3.51401, 2.650175, 6.285504], [0.0, -0.0, -0.0], [2.8795, 2.8795, -0.0], [-0.0, 0.0, 4.190336], [2.8795, 2.8795, 4.190336], [2.957658, -0.26602, 2.095168], [-0.078158, 2.61348, 2.095168], [2.801342, 0.26602, 6.285504], [0.078158, 3.14552, 6.285504]]}}], "superlattice": {"thicknesses_A": {"LaInO₃": 23.0, "PbSnO₃": 26.4}, "atoms_held": [1, 3, 6, 8, 11, 14, 17, 20, 23, 26, 29, 31, 34, 36, 39, 42, 45, 48, 51, 53, 56, 59, 63, 66, 70, 73, 76, 79, 82, 85, 89, 92, 95, 98, 102, 105, 108, 111, 115, 118], "structure_before_relaxing_A": {"symbols": ["O", "O", "O", "O", "O", "O", "O", "O", "O", "O", "O", "O", "O", "O", "O", "O", "O", "O", "O", "O", "O", "O", "O", "O", "O", "O", "O", "O", "O", "O", "O", "O", "O", "In", "In", "In", "In", "In", "In", "In", "In", "In", "In", "In", "La", "La", "La", "La", "La", "La", "La", "La", "La", "La", "La", "O", "O", "O", "O", "O", "O", "O", "O", "O", "O", "O", "O", "O", "O", "O", "O", "O", "O", "O", "O", "O", "O", "O", "O", "O", "O", "O", "O", "O", "O", "O", "O", "O", "O", "O", "O", "O", "O", "O", "Sn", "Sn", "Sn", "Sn", "Sn", "Sn", "Sn", "Sn", "Sn", "Sn", "Sn", "Sn", "Sn", "Pb", "Pb", "Pb", "Pb", "Pb", "Pb", "Pb", "Pb", "Pb", "Pb", "Pb", "Pb", "Pb"], "cell": [[5.759, 0.0, 0.0], [0.0, 5.759, 0.0], [0.0, 0.0, 49.452279]], "positions": [[1.148714, 1.727834, 48.94372], [1.148714, 1.727834, 7.872113], [1.148714, 1.727834, 16.252785], [4.028214, 1.151666, 8.889231], [4.028214, 1.151666, 17.269903], [1.730786, 4.607334, 48.94372], [1.730786, 4.607334, 7.872113], [1.730786, 4.607334, 16.252785], [4.610286, 4.031166, 8.889231], [4.610286, 4.031166, 17.269903], [0.63451, 0.229325, 2.095168], [0.63451, 0.229325, 10.47584], [0.63451, 0.229325, 18.856512], [2.24499, 3.108825, 2.095168], [2.24499, 3.108825, 10.47584], [2.24499, 3.108825, 18.856512], [1.148714, 1.727834, 4.698895], [1.148714, 1.727834, 13.079567], [1.148714, 1.727834, 21.460239], [4.028214, 1.151666, 3.681777], [4.028214, 1.151666, 12.062449], [4.028214, 1.151666, 20.443121], [1.730786, 4.607334, 4.698895], [1.730786, 4.607334, 13.079567], [1.730786, 4.607334, 21.460239], [4.610286, 4.031166, 3.681777], [4.610286, 4.031166, 12.062449], [4.610286, 4.031166, 20.443121], [5.12449, 5.529675, 6.285504], [5.12449, 5.529675, 14.666176], [3.51401, 2.650175, 6.285504], [3.51401, 2.650175, 14.666176], [3.51401, 2.650175, 23.046848], [0.0, 0.0, 0.0], [0.0, 0.0, 8.380672], [0.0, 0.0, 16.761344], [2.8795, 2.8795, 8.380672], [2.8795, 2.8795, 16.761344], [0.0, 0.0, 4.190336], [0.0, 0.0, 12.571008], [0.0, 0.0, 20.95168], [2.8795, 2.8795, 4.190336], [2.8795, 2.8795, 12.571008], [2.8795, 2.8795, 20.95168], [2.957658, 5.49298, 2.095168], [2.957658, 5.49298, 10.47584], [2.957658, 5.49298, 18.856512], [5.680842, 2.61348, 2.095168], [5.680842, 2.61348, 10.47584], [5.680842, 2.61348, 18.856512], [2.801342, 0.26602, 6.285504], [2.801342, 0.26602, 14.666176], [0.078158, 3.14552, 6.285504], [0.078158, 3.14552, 14.666176], [0.078158, 3.14552, 23.046848], [1.300225, 1.57681, 24.784706], [1.300225, 1.57681, 32.909454], [1.300225, 1.57681, 41.034202], [4.179725, 1.30269, 25.371364], [4.179725, 1.30269, 33.496112], [4.179725, 1.30269, 41.62086], [4.179725, 1.30269, 0.293329], [1.579275, 4.45631, 24.784706], [1.579275, 4.45631, 32.909454], [1.579275, 4.45631, 41.034202], [4.458775, 4.18219, 25.371364], [4.458775, 4.18219, 33.496112], [4.458775, 4.18219, 41.62086], [4.458775, 4.18219, 0.293329], [0.369822, 0.029134, 27.109222], [0.369822, 0.029134, 35.23397], [0.369822, 0.029134, 43.358718], [2.509678, 2.908634, 27.109222], [2.509678, 2.908634, 35.23397], [2.509678, 2.908634, 43.358718], [1.300225, 1.57681, 29.433738], [1.300225, 1.57681, 37.558486], [1.300225, 1.57681, 45.683234], [4.179725, 1.30269, 28.84708], [4.179725, 1.30269, 36.971828], [4.179725, 1.30269, 45.096576], [1.579275, 4.45631, 29.433738], [1.579275, 4.45631, 37.558486], [1.579275, 4.45631, 45.683234], [4.458775, 4.18219, 28.84708], [4.458775, 4.18219, 36.971828], [4.458775, 4.18219, 45.096576], [5.389178, 5.729866, 23.046848], [5.389178, 5.729866, 31.171596], [5.389178, 5.729866, 39.296344], [5.389178, 5.729866, 47.421092], [3.249322, 2.850366, 31.171596], [3.249322, 2.850366, 39.296344], [3.249322, 2.850366, 47.421092], [0.0, 0.0, 25.078035], [0.0, 0.0, 33.202783], [0.0, 0.0, 41.327531], [2.8795, 2.8795, 25.078035], [2.8795, 2.8795, 33.202783], [2.8795, 2.8795, 41.327531], [2.8795, 2.8795, 0.0], [0.0, 0.0, 29.140409], [0.0, 0.0, 37.265157], [0.0, 0.0, 45.389905], [2.8795, 2.8795, 29.140409], [2.8795, 2.8795, 37.265157], [2.8795, 2.8795, 45.389905], [2.92934, 5.68951, 27.109222], [2.92934, 5.68951, 35.23397], [2.92934, 5.68951, 43.358718], [5.70916, 2.81001, 27.109222], [5.70916, 2.81001, 35.23397], [5.70916, 2.81001, 43.358718], [2.82966, 0.06949, 23.046848], [2.82966, 0.06949, 31.171596], [2.82966, 0.06949, 39.296344], [2.82966, 0.06949, 47.421092], [0.04984, 2.94899, 31.171596], [0.04984, 2.94899, 39.296344], [0.04984, 2.94899, 47.421092]]}, "structure_after_relaxing_A": {"symbols": ["O", "O", "O", "O", "O", "O", "O", "O", "O", "O", "O", "O", "O", "O", "O", "O", "O", "O", "O", "O", "O", "O", "O", "O", "O", "O", "O", "O", "O", "O", "O", "O", "O", "In", "In", "In", "In", "In", "In", "In", "In", "In", "In", "In", "La", "La", "La", "La", "La", "La", "La", "La", "La", "La", "La", "O", "O", "O", "O", "O", "O", "O", "O", "O", "O", "O", "O", "O", "O", "O", "O", "O", "O", "O", "O", "O", "O", "O", "O", "O", "O", "O", "O", "O", "O", "O", "O", "O", "O", "O", "O", "O", "O", "O", "Sn", "Sn", "Sn", "Sn", "Sn", "Sn", "Sn", "Sn", "Sn", "Sn", "Sn", "Sn", "Sn", "Pb", "Pb", "Pb", "Pb", "Pb", "Pb", "Pb", "Pb", "Pb", "Pb", "Pb", "Pb", "Pb"], "cell": [[5.759, 0.0, 0.0], [0.0, 5.759, 0.0], [0.0, 0.0, 49.452279]], "positions": [[1.150987, 1.798977, 49.28931], [1.148714, 1.727834, 7.872113], [1.148188, 1.724741, 16.241087], [4.028214, 1.151666, 8.889231], [4.018672, 1.145465, 17.269441], [1.831042, 4.634955, 49.298731], [1.730786, 4.607334, 7.872113], [1.72617, 4.604962, 16.247333], [4.610286, 4.031166, 8.889231], [4.603273, 4.036383, 17.290336], [0.562039, 0.187037, 2.130735], [0.63451, 0.229325, 10.47584], [0.62158, 0.22218, 18.841076], [2.314796, 3.044747, 2.093498], [2.24499, 3.108825, 10.47584], [2.254875, 3.101556, 18.841646], [1.139929, 1.7394, 4.681563], [1.148714, 1.727834, 13.079567], [1.013391, 1.834198, 21.310798], [4.014172, 1.14028, 3.716339], [4.028214, 1.151666, 12.062449], [4.020713, 1.152125, 20.442043], [1.74595, 4.617374, 4.672587], [1.730786, 4.607334, 13.079567], [1.701293, 4.585016, 21.359459], [4.621059, 4.012896, 3.718504], [4.610286, 4.031166, 12.062449], [4.600079, 4.018481, 20.543538], [5.125843, 5.526414, 6.295934], [5.12449, 5.529675, 14.666176], [3.513644, 2.645329, 6.29797], [3.51401, 2.650175, 14.666176], [3.396799, 2.922047, 23.095978], [0.011691, -0.05652, 0.023652], [0.0, 0.0, 8.380672], [-0.007104, 0.002536, 16.757894], [2.8795, 2.8795, 8.380672], [2.879948, 2.876612, 16.759029], [-0.016045, -0.004961, 4.212849], [0.0, 0.0, 12.571008], [0.003121, 0.010206, 20.932555], [2.894035, 2.878622, 4.212445], [2.8795, 2.8795, 12.571008], [2.846342, 2.832936, 20.947391], [2.917774, 5.518675, 2.11328], [2.957658, 5.49298, 10.47584], [2.943375, 5.480446, 18.855423], [5.695762, 2.607535, 2.115191], [5.680842, 2.61348, 10.47584], [5.681882, 2.620807, 18.885009], [2.801149, 0.263386, 6.288116], [2.801342, 0.26602, 14.666176], [0.076219, 3.141453, 6.289146], [0.078158, 3.14552, 14.666176], [0.036616, 3.119952, 22.979195], [1.216221, 1.678099, 24.718331], [1.300225, 1.57681, 32.909454], [1.310583, 1.575656, 41.027151], [4.179561, 1.32129, 25.441969], [4.179725, 1.30269, 33.496112], [4.210978, 1.340426, 41.619722], [4.071197, 1.281159, 0.527625], [1.555426, 4.449646, 24.700398], [1.579275, 4.45631, 32.909454], [1.570887, 4.456013, 41.0229], [4.497375, 4.16565, 25.40223], [4.458775, 4.18219, 33.496112], [4.433055, 4.218509, 41.617413], [4.47869, 4.080378, 0.557039], [0.396603, 0.028481, 27.107403], [0.369822, 0.029134, 35.23397], [0.372751, 0.077326, 43.35154], [2.497928, 2.920794, 27.105411], [2.509678, 2.908634, 35.23397], [2.513657, 2.964813, 43.350655], [1.325387, 1.558553, 29.453414], [1.300225, 1.57681, 37.558486], [1.313059, 1.598649, 45.6485], [4.190811, 1.319619, 28.843633], [4.179725, 1.30269, 36.971828], [4.243671, 1.385188, 45.053835], [1.559902, 4.442048, 29.444712], [1.579275, 4.45631, 37.558486], [1.595707, 4.482531, 45.659184], [4.429407, 4.220254, 28.836814], [4.458775, 4.18219, 36.971828], [4.401356, 4.25541, 45.078813], [5.327449, 5.602633, 23.094788], [5.390289, 5.731082, 31.171636], [5.389178, 5.729866, 39.296344], [5.41069, 5.973764, 47.384715], [3.251654, 2.851997, 31.170755], [3.249322, 2.850366, 39.296344], [3.22746, 3.012483, 47.446031], [-0.005614, 0.039406, 25.089541], [0.0, 0.0, 33.202783], [0.00182, 0.00325, 41.323441], [2.885709, 2.88453, 25.080935], [2.8795, 2.8795, 33.202783], [2.879556, 2.884743, 41.325799], [2.859917, 2.865456, 0.043969], [0.007718, 0.009304, 29.142425], [0.0, 0.0, 37.265157], [0.002495, -0.009561, 45.374428], [2.875457, 2.885347, 29.140701], [2.8795, 2.8795, 37.265157], [2.887857, 2.877686, 45.381328], [2.958854, 5.697672, 27.144767], [2.92934, 5.68951, 35.23397], [2.937194, 5.651964, 43.353836], [5.699686, 2.839812, 27.109475], [5.70916, 2.81001, 35.23397], [5.700797, 2.766063, 43.350022], [2.830748, 0.03799, 22.976439], [2.831469, 0.073058, 31.176372], [2.82966, 0.06949, 39.296344], [2.844596, -0.124464, 47.399566], [0.055147, 2.952257, 31.181999], [0.04984, 2.94899, 39.296344], [0.04728, 2.688005, 47.397121]]}}, "run_times": ["r²SCAN relaxation of a strained layer in the DFT code, 4 runs (20 atoms): 55 to 64 s each on 16 vCPUs (AMD EPYC, Intel Xeon).", "r²SCAN bands and permittivity of a strained layer in the DFT code, 2 runs (20 atoms): 122 to 135 s each on 16 vCPUs (AMD EPYC, Intel Xeon).", "r²SCAN, HSE06, dielectric-dependent hybrid and spin–orbit levels of a strained layer in the DFT code, 2 runs (20 atoms): 138 to 162 s each on 16 vCPUs (AMD EPYC).", "r²SCAN relaxation of the superlattice (120 atoms): 307 s on 16 vCPUs (Intel Xeon)."]}